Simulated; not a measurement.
{"formula": "ZrNi2Pd", "space_group": "P4/mmm", "property": "orbital make-up of the electronic states", "method": {"name": "r²SCAN, with Löwdin's projections of the states", "program": "our DFT code", "known_error": "In our tests on 61 crystals, our DFT code and VASP agreed within 0.05 eV on a centre and 1 point on a share nine times in ten, but another choice of orbitals often changes a share by 10 to 60% of itself, and typically moves a centre by 0.1 eV, or by 0.3 for an early metal's d and 0.7 for a metal's p."}, "notes": ["Our DFT code projects the states on free atoms' orbitals, made orthogonal by Löwdin's method, and our own script averages over energy, so counts and shares are approximate.", "A shell's centre is the mean energy of the middle 80% of its filled states, over all its element's atoms, and its marks are the means around their 10% and 90% points. Its count includes its share of the bonds, so a formally empty shell has one too.", "Energies are from the Fermi level, and states are counted down to −12 eV, or −17 for Zr 4d. A shell may have gaps between its marks, so its centre is a mean and needn't be a level. Weight in a distant band can pull a mark far out, and the centre too.", "Densities of states are of both spins, and are converged to about 5%, except beside narrow peaks and in dips. Those at the Fermi level are averaged over about 0.1 eV, so beside a steep edge they take in its tail.", "The rest of the states lies in shells that aren't named, such as most elements' outer s, or in no orbital, as between the atoms. Most metals' empty p shells aren't projected on, so their neighbours' counts and shares take in part of that weight."], "values": {"filled_shells": {"Zr 4d": {"electrons_per_atom": 3.1, "centre_eV": -3.93, "lower_mark_eV": -6.0, "upper_mark_eV": -1.8}, "Ni 3d": {"electrons_per_atom": 8.9, "centre_eV": -2.62, "lower_mark_eV": -4.2, "upper_mark_eV": -1.6}, "Pd 4d": {"electrons_per_atom": 9.2, "centre_eV": -4.69, "lower_mark_eV": -5.9, "upper_mark_eV": -2.4}}, "states_at_the_fermi_level_per_eV_per_atom": null, "mean_states_per_eV_per_atom_in_ranges_from_the_fermi_level": {"−1.5 to 0 eV": 0.34, "−0.3 to 0 eV": 0.079, "0 to 0.3 eV": 1.08, "0 to 1.5 eV": 1.16}, "shares_at_the_fermi_level_percent": {"Ni 3d": 39, "Zr 4d": 24, "Pd 4d": 3, "the rest": 34}, "states_at_the_fermi_level_per_eV_per_atom_of_its_element": null}, "structure": {"cell": {"a": 3.87, "c": 3.725}, "sites": [["Zr", "1a", 0, 0, 0], ["Ni", "2e", 0, 0.5, 0.5], ["Pd", "1c", 0.5, 0.5, 0]], "relaxed_in": "r²SCAN", "starting_structure": "a calculated one from the Alexandria database"}, "ground_state": {"method": "r²SCAN", "program": "our DFT code", "energy_above_hull_meV_per_atom": 74, "magnetic_order": "none"}, "notes_on_the_results": {"notes": ["No value is given for the states at the Fermi level, since the states vary too steeply with energy there for an average to describe them.", "Within 1.5 eV of the Fermi level the density of states, per eV and atom and averaged over about 0.1 eV, is highest (2.10) at +0.40 eV. It stays above half of that from +0.18 to +0.97 eV. Within 1.5 eV of the Fermi level it is lowest (0.035) at −0.25 eV."]}, "run_times": {"this_property": ["Our DFT code, r²SCAN single point with density of states (4 atoms, 810 k-points, 5,202-point k-mesh for the density of states): 21 s on 4 vCPUs (Intel Xeon)."]}}